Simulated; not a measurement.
{"formula": "TlLu(SeO4)2", "space_group": "P-3m1", "property": "effective masses", "method": {"name": "r²SCAN without spin–orbit coupling or phonons, as the bare bands' conductivity masses, averaged over each edge's carriers at 300 K", "program": "The DFT code and BoltzTraP2 26.3.1", "known_error": "We have no test on bands as narrow as its holes', whose masses depend strongly on the functional, and whose real carriers often hop as small polarons, while in our tests the electrons' masses of 12 semiconductors were 8% off HSE06's."}, "notes": ["A carrier's mass is the harmonic mean over directions.", "The distance to the next band is the least at one k-point, among the states within 0.1 eV of the edge.", "Spin–orbit coupling on its heavy atoms can change the masses markedly.", "r²SCAN puts lutetium's filled 4f level too high, so it may form the valence top here or mix into it, where a real crystal's doesn't.", "The remaining notes are on the crystal's structure and ground state.", "The gap in r²SCAN is typically 20 to 30% too narrow, by our tests."], "caution": "Some of these results are doubtful; see the notes after them.", "structure": {"cell": {"a": 5.619, "c": 7.904}, "sites": [["Tl", "1a", 0, 0, 0], ["Lu", "1b", 0, 0, 0.5], ["Se", "2d", "1/3", "2/3", 0.2546], ["O", "2d", "1/3", "2/3", 0.0508], ["O", "6i", 0.1752, 0.8248, 0.329]], "relaxed_in": "r²SCAN", "starting_structure": "a calculated one, made by putting other elements into a structure from the Materials Project or the Crystallography Open Database and relaxing it with the learned potential PET-OMat"}, "values": {"electron_mass_mₑ": 0.61, "electron_masses_by_direction_mₑ": {"in the ab plane": 0.47, "along c": 1.5}, "electron_density_of_states_mass_mₑ": 0.66, "effective_density_of_conduction_states_at_300_K_per_cm3": 1.4e+19, "conduction_bottom_at": "A", "distance_to_the_next_conduction_band_eV": 1.12, "hole_mass_mₑ": 12, "hole_masses_by_direction_mₑ": {"in the ab plane": 14, "along c": 8.5}, "hole_density_of_states_mass_mₑ": 18, "effective_density_of_valence_states_at_300_K_per_cm3": 1.8e+21, "valence_top_at": "L", "distance_to_the_next_valence_band_eV": 0.0}, "ground_state": {"method": "r²SCAN", "program": "dft", "energy_above_hull_meV_per_atom": 14, "magnetic_order": "none"}, "notes_on_the_results": {"notes": ["HSE06 puts the valence top at H, so the holes' masses may differ from these.", "With spin–orbit coupling the valence top is at K, so the holes' masses may differ from these.", "The remaining notes are on the crystal's structure and ground state.", "The crystal lies 14 meV per atom above another structure of this formula, one built by analogy with a form of TlAlSe₂O₈, in space group C2/m."]}, "run_times": {"this_property": ["r²SCAN single point with band energies (12 atoms, 48 k-points, bands at 38 k-points): 12 s on 4 vCPUs (Intel Xeon).", "r²SCAN single point with band energies, 4 runs (12 atoms, 48 k-points): from 5 s (bands at 224 k-points) to 17 s (bands at 320 k-points) on 16 vCPUs, summing to 38 s.", "BoltzTraP2, band interpolation and Boltzmann transport (12 atoms, 8 bands, 324 irreducible k-points): 6 s on 4 vCPUs (AMD EPYC).", "Together these used 11 vCPU-minutes."]}}